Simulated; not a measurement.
{"formula": "Cr2GeTe6", "space_group": "P-31m", "property": "magnetic moments under pressure", "method": {"name": "r²SCAN+rVV10, from cells of slightly less and more volume with the shape and atoms relaxed, at 0 K", "program": "dft", "known_error": "In our tests of r²SCAN on three strongly magnetic metals, the net moment's fall with pressure was within 12% of the measured one in two of them, but three times too small in YFe₂, and in 29 crystals whose d ln m/d ln V was 1 or more, another meta-GGA found no magnetic order in half, and typically differed by a factor of two in the rest."}, "notes": ["Its molecules, chains or layers are only weakly bound to one another, so the modulus, and any slope per GPa, is rough.", "The values leave out spin–orbit coupling.", "The remaining notes are on the crystal's structure and ground state.", "r²SCAN+rVV10 can give a metal moments that are too large, or that the real one lacks, and can choose the wrong order."], "caution": "The crystal's structure or ground state is in some doubt; see the notes after the results.", "structure": {"cell": {"a": 7.002, "c": 5.579}, "sites": [["Cr", "2c", "1/3", "2/3", 0], ["Ge", "1a", 0, 0, 0], ["Te", "6k", 0.3508, 0, 0.2643]], "relaxed_in": "r²SCAN+rVV10", "starting_structure": "a calculated one from the Alexandria database"}, "values": {"log_moment_slope_with_log_volume": 0.76, "hydrostatic_bulk_modulus_GPa": 48.1}, "ground_state": {"method": "r²SCAN+rVV10", "program": "dft", "energy_above_hull_meV_per_atom": 62, "magnetic_order": "antiferromagnetic"}, "notes_on_the_results": {"notes": ["With 2% less and more volume (steps of 0.02 in ln V), and the shape and atoms relaxed, in the same magnetic order, the pressure changes by +1.02 and −0.91 GPa, which is a bulk modulus of 48.1 GPa. Each 1% of volume changes a by 0.26% and c by 0.47%.", "The integral of the spin density's size, which is 0.95 μB per atom, changes by −1.48% when squeezed and by +1.55% when stretched, so d ln m/d ln V is 0.76.", "The remaining notes are on the crystal's structure and ground state.", "The Cr ions lie on a symmetry axis and, by a rough count from the net moment, may have their d level partly filled. Uniform strains that split it led to no clearly lower state, but no run started from a Jahn–Teller distortion that alternates from ion to ion. So r²SCAN+rVV10 could have missed a gap that needs such a distortion, or an order of the orbitals or charges."]}, "run_times": {"this_property": ["r²SCAN+rVV10 relaxation in a fixed cell, 7 runs (18 atoms, 245 k-points, spin-polarised): from 32 s (2 steps) to 61 s (3 steps) on 16 vCPUs, summing to 5.5 min."]}}